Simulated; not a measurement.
{"formula": "RhSeF", "space_group": "P3m1", "property": "lattice thermal conductivity", "of": {"temperature_K": 300}, "method": {"name": "the phonons' Boltzmann equation with three-phonon, four-phonon and isotope scattering, and wave-like tunnelling between branches, on forces from r²SCAN+rVV10", "program": "The DFT code, phono3py 4.13 and FourPhonon 1.3, with our own scripts for the force constants", "known_error": "In our test of r²SCAN+rVV10 near 300 K on 14 crystals of layers or chains, and none of molecules, it was typically a factor of 1.4 from the measured value, and mostly too high."}, "notes": ["The conductivity is a mean over directions, for the perfect lattice as it is at 0 K, whether or not that survives to this temperature.", "The force constants were fitted to the forces in 128 randomly displaced supercells, with Born charges found by perturbation theory with r²SCAN.", "Across weak bonds the value is the least sure: in three layered crystals, other random supercells moved it by 11 to 24%, and the ratio of the best direction to the worst by up to 37%.", "The strongest bonds set the cubic forces' share, which says little of a loosely held atom.", "The carriers' medians are weighted by the heat that each mode carries, and that of the free path needn't be the product of the other two. These medians follow whichever modes still carry the heat, so more scattering can raise them.", "The carriers' speed along a direction is only its part that way, and the figures that name no direction are of the mean.", "Branches are counted from the lowest at each wavevector.", "The phonons' mesh has 6,615 wavevectors, and a listed mode's share of the heat is that of all its equivalent wavevectors together. The modes nearest Γ also stand for the longer waves that the mesh misses, so their shares, and those of the lowest frequencies, depend on the mesh.", "The grains' walls are taken to scatter every phonon. The values by axis within one grain include tunnelling.", "The crystal is taken as perfectly ordered, and any mixing of its elements on one kind of site, as in a solid solution, would usually lower the conductivity, and greatly if their masses differ widely.", "Wavevectors q are in the reciprocal axes of the conventional cell."], "caution": "The crystal's structure or ground state is in some doubt; see the notes after the results.", "structure": {"cell": {"a": 3.394, "c": 4.834}, "sites": [["Rh", "1a", 0, 0, 0], ["Se", "1b", "1/3", "2/3", 0.2677], ["F", "1c", "2/3", "1/3", 0.7602]], "relaxed_in": "r²SCAN+rVV10", "starting_structure": "a calculated one from the Open Quantum Materials Database"}, "values": {"conductivity_W_per_m_K": 19, "conductivity_by_axis_W_per_m_K": {"a": 26, "b": 26, "c": 3.0}, "isotopically_pure_conductivity_W_per_m_K": 19, "conductivity_in_100_nm_grains_W_per_m_K": 12, "conductivity_by_axis_within_one_100_nm_grain_W_per_m_K": {"a": 17, "b": 17, "c": 1.5}, "frequency_below_which_heat_is_carried_in_100_nm_grains_cm-1": {"50%": 90, "90%": 141}, "percent_of_heat_by_the_lowest_three_branches_in_100_nm_grains": 96, "lattice_thermal_diffusivity_mm2_per_s": 8.0, "isochoric_heat_capacity_MJ_per_m3_K": 2.34, "heat_carriers": {"median_free_path_nm": 40, "median_speed_km_per_s": 2.8, "median_lifetime_ps": 12, "percent_of_heat_capacity_that_carries_half_the_heat": 5.0}, "heat_carriers_along_the_best_direction": {"median_speed_km_per_s": 2.4, "median_lifetime_ps": 12, "percent_of_heat_capacity_that_carries_half_the_heat": 3.1}, "heat_carriers_along_the_worst_direction": {"median_speed_km_per_s": 1.2, "median_lifetime_ps": 33, "percent_of_heat_capacity_that_carries_half_the_heat": 0.32}, "frequency_below_which_heat_is_carried_cm-1": {"50%": 78, "90%": 135}, "percent_of_heat_by_frequency_cm-1": {"0 to 20": 7, "20 to 40": 12, "40 to 60": 15, "60 to 80": 18, "80 to 100": 18, "100 to 120": 14, "120 to 140": 10, "140 to 160": 4, "over 160": 4}, "percent_of_heat_by_branch": {"1": 25, "2": 39, "3": 34, "4": 0, "5": 1, "6": 1, "7 to 9": 1}, "modes_that_carry_the_most_heat": [{"branch": 3, "at": "q = (1/21, 0, 0)", "equivalent_wavevectors": 6, "frequency_cm-1": 27, "speed_km_per_s": 5.0, "lifetime_ps": 92, "percent_of_heat": 2.0}, {"branch": 2, "at": "q = (0, 1/21, 1/15)", "equivalent_wavevectors": 6, "frequency_cm-1": 15, "speed_km_per_s": 2.5, "lifetime_ps": 440, "percent_of_heat": 2.0}, {"branch": 2, "at": "q = (1/21, 0, 0)", "equivalent_wavevectors": 6, "frequency_cm-1": 16, "speed_km_per_s": 3.0, "lifetime_ps": 220, "percent_of_heat": 1.7}, {"branch": 3, "at": "q = (1/21, 0, 1/15)", "equivalent_wavevectors": 6, "frequency_cm-1": 27, "speed_km_per_s": 4.2, "lifetime_ps": 110, "percent_of_heat": 1.4}, {"branch": 3, "at": "q = (1/21, 1/21, 0)", "equivalent_wavevectors": 6, "frequency_cm-1": 45, "speed_km_per_s": 4.8, "lifetime_ps": 59, "percent_of_heat": 0.9}, {"branch": 3, "at": "q = (0, 0, 1/15)", "equivalent_wavevectors": 2, "frequency_cm-1": 13, "speed_km_per_s": 2.8, "lifetime_ps": 400, "percent_of_heat": 0.8}, {"branch": 3, "at": "q = (2/21, 1/21, 1/15)", "equivalent_wavevectors": 12, "frequency_cm-1": 69, "speed_km_per_s": 4.6, "lifetime_ps": 32, "percent_of_heat": 0.7}, {"branch": 3, "at": "q = (2/21, 1/21, 0)", "equivalent_wavevectors": 12, "frequency_cm-1": 69, "speed_km_per_s": 4.7, "lifetime_ps": 29, "percent_of_heat": 0.7}], "heat_capacity_weighted_anharmonic_linewidth_percent_of_frequency": 1.1, "cubic_forces_at_classical_thermal_displacements_percent_of_harmonic": 15, "four_phonon_percent_of_heat_carrying_phonons_scattering": 5, "tunnelling_percent_of_conductivity": 0}, "ground_state": {"method": "r²SCAN+rVV10", "program": "dft", "energy_above_hull_meV_per_atom": 0, "magnetic_order": "none"}, "notes_on_the_results": {"notes": ["The conductivity would be 7% higher without four-phonon scattering, and 11% lower in the relaxation-time approximation.", "Our own correction for the longest sound waves, which phono3py's mesh samples poorly, gives 4% of the conductivity.", "By the fitted force constants, the lowest optical mode at Γ is 213 cm⁻¹, moving the atoms mostly perpendicular to c, with 77% of its kinetic energy on F and 23% on Se; and the lowest mode of the waves that double the cell, at A, is 38 cm⁻¹, moving the atoms mostly perpendicular to c, with 54% of its kinetic energy on Rh and 40% on Se. Under 40 cm⁻¹ the fit can be off by tens of cm⁻¹, and can hide a weak instability. A mode can be low because its atoms are heavy, so these shares needn't show which atom is held most loosely.", "A separate calculation of its harmonic spectrum, by frozen waves, found no imaginary mode at its own wavevectors.", "The remaining notes are on the crystal's structure and ground state.", "In our tests on compounds of Rh, Ir, Pd, Pt or Au with oxygen or a halogen, so narrow a gap in r²SCAN+rVV10 was typically 45 to 65% narrower than HSE06's, which may itself be too wide."]}, "run_times": {"this_property": ["Drawing of randomly displaced supercells: 1 s on 4 vCPUs (AMD EPYC).", "r²SCAN+rVV10 single point, 40 runs: from 7 s (30 atoms, 18 k-points) to 17 s (30 atoms, 24 k-points) on 16 vCPUs (AMD EPYC), summing to 6.9 min.", "r²SCAN+rVV10 single point, 92 runs: from 11 s (18 atoms, 18 k-points) to 24 s (21 atoms, 25 k-points) on 4 vCPUs (AMD EPYC), summing to 27 min.", "r²SCAN DFPT permittivity and Born charges with their ground state (3 atoms, 384 k-points, further k-points of its own for the field's response): 13 s on 4 vCPUs (AMD EPYC).", "phono3py and FourPhonon, phonon Boltzmann transport with three-phonon scattering and randomly sampled four-phonon processes, after a fit of force constants to given forces (3 atoms, 6,615 three-phonon q-points): 9.1 min on 16 vCPUs (Intel Xeon).", "Together these used 6.1 vCPU-hours."]}}